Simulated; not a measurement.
{"formula": "YMg30CoO32", "space_group": "P4/mmm", "property": "electric field gradients and quadrupole couplings", "method": {"name": "r²SCAN+U (U = 2.3 eV on Co)", "program": "dft", "known_error": "In our tests on 74 crystals, none a known magnet or with a U, 83 quadrupole couplings lay typically 10% from the measured ones, but small ones can be far off, and in four salts with nearly degenerate d orbitals Fe's Mössbauer splittings were mostly 1.6 to 3 times too large."}, "notes": ["The gradients are for atoms at rest. Vzz is the tensor's principal value of largest size. A coupling is the size of eQVzz/h, for the isotope's tabulated quadrupole moment Q (Stone, IAEA, INDC(NDS)-0833, 2021). A site's number counts its element's sites in the structure's order.", "The gradients are those of the magnetic state, whose order, uneven filling of the orbitals or slight distortion can give a site a gradient or an asymmetry that the structure's symmetry forbids. Where it makes a site's atoms differ, the largest is given. An NQR line leaves out the hyperfine field of that order, which would split it.", "The remaining notes are on the crystal's structure and ground state.", "In our tests on oxides, the gap in r²SCAN with a U missed measured ones by 0.5 eV on average, and was about as often too wide as too narrow.", "r²SCAN+U can choose the wrong magnetic order, or give one to a crystal that really has none."], "caution": "Some of these results are doubtful; see the notes after them.", "structure": {"cell": {"a": 8.482, "c": 8.477}, "sites": [["Y", "1a", 0, 0, 0], ["Mg", "1b", 0, 0, 0.5], ["Mg", "1d", 0.5, 0.5, 0.5], ["Mg", "2e", 0, 0.5, 0.5], ["Mg", "2f", 0, 0.5, 0], ["Mg", "4j", 0.2597, 0.2597, 0], ["Mg", "4k", 0.2519, 0.2519, 0.5], ["Mg", "8s", 0.2575, 0, 0.2556], ["Mg", "8t", 0.2538, 0.5, 0.2484], ["Co", "1c", 0.5, 0.5, 0], ["O", "2g", 0, 0, 0.2597], ["O", "2h", 0.5, 0.5, 0.2626], ["O", "4i", 0, 0.5, 0.2533], ["O", "4l", 0.2583, 0, 0], ["O", "4m", 0.2505, 0, 0.5], ["O", "4n", 0.2385, 0.5, 0], ["O", "4o", 0.2483, 0.5, 0.5], ["O", "8r", 0.2495, 0.2495, 0.2495]], "relaxed_in": "r²SCAN+U (U = 2.3 eV on Co)", "starting_structure": "a calculated one from the Materials Project"}, "values": {"sites": {"Y": {"Vzz_1e21_V_per_m2": 1.46, "asymmetry": 0.0}, "Mg1": {"Vzz_1e21_V_per_m2": -1.02, "asymmetry": 0.0, "isotope": "25Mg", "quadrupole_coupling_size_MHz": 4.9, "highest_NQR_line_MHz": 1.47}, "Mg2": {"Vzz_1e21_V_per_m2": -1.7, "asymmetry": 0.0, "isotope": "25Mg", "quadrupole_coupling_size_MHz": 8.19, "highest_NQR_line_MHz": 2.46}, "Mg3": {"Vzz_1e21_V_per_m2": 0.34, "asymmetry": 0.58, "isotope": "25Mg", "quadrupole_coupling_size_MHz": 1.62, "highest_NQR_line_MHz": 0.461}, "Mg4": {"Vzz_1e21_V_per_m2": 1.38, "asymmetry": 0.65, "isotope": "25Mg", "quadrupole_coupling_size_MHz": 6.64, "highest_NQR_line_MHz": 1.86}, "Mg5": {"Vzz_1e21_V_per_m2": -0.47, "asymmetry": 0.88, "isotope": "25Mg", "quadrupole_coupling_size_MHz": 2.28, "highest_NQR_line_MHz": 0.614}, "Mg6": {"Vzz_1e21_V_per_m2": 0.086, "asymmetry": 0.93, "isotope": "25Mg", "quadrupole_coupling_size_MHz": 0.414, "highest_NQR_line_MHz": 0.111}, "Mg7": {"Vzz_1e21_V_per_m2": 0.23, "asymmetry": 0.12, "isotope": "25Mg", "quadrupole_coupling_size_MHz": 1.11, "highest_NQR_line_MHz": 0.332}, "Mg8": {"Vzz_1e21_V_per_m2": -0.24, "asymmetry": 0.57, "isotope": "25Mg", "quadrupole_coupling_size_MHz": 1.17, "highest_NQR_line_MHz": 0.333}, "Co": {"Vzz_1e21_V_per_m2": -0.146, "asymmetry": 0.0, "Vzz_axis": "along c (towards a neighbouring O)", "isotope": "59Co", "quadrupole_coupling_size_MHz": 1.49, "highest_NQR_line_MHz": 0.319}, "O1": {"Vzz_1e21_V_per_m2": -2.46, "asymmetry": 0.0, "isotope": "17O", "quadrupole_coupling_size_MHz": 1.52, "highest_NQR_line_MHz": 0.456}, "O2": {"Vzz_1e21_V_per_m2": 0.43, "asymmetry": 0.0, "isotope": "17O", "quadrupole_coupling_size_MHz": 0.265, "highest_NQR_line_MHz": 0.08}, "O3": {"Vzz_1e21_V_per_m2": -0.33, "asymmetry": 0.53, "isotope": "17O", "quadrupole_coupling_size_MHz": 0.201, "highest_NQR_line_MHz": 0.058}, "O4": {"Vzz_1e21_V_per_m2": -2.73, "asymmetry": 0.17, "isotope": "17O", "quadrupole_coupling_size_MHz": 1.69, "highest_NQR_line_MHz": 0.504}, "O5": {"Vzz_1e21_V_per_m2": 0.32, "asymmetry": 0.08, "isotope": "17O", "quadrupole_coupling_size_MHz": 0.199, "highest_NQR_line_MHz": 0.06}, "O6": {"Vzz_1e21_V_per_m2": -0.61, "asymmetry": 0.85, "isotope": "17O", "quadrupole_coupling_size_MHz": 0.379, "highest_NQR_line_MHz": 0.103}, "O7": {"Vzz_1e21_V_per_m2": 0.36, "asymmetry": 1.0, "isotope": "17O", "quadrupole_coupling_size_MHz": 0.225, "highest_NQR_line_MHz": 0.06}, "O8": {"Vzz_1e21_V_per_m2": 0.184, "asymmetry": 0.19, "isotope": "17O", "quadrupole_coupling_size_MHz": 0.114, "highest_NQR_line_MHz": 0.034}}}, "ground_state": {"method": "r²SCAN+U", "program": "dft", "energy_above_hull_meV_per_atom": 50, "magnetic_order": "ferromagnetic", "kind_of_order_is_decided_in_this_method": false}, "notes_on_the_results": {"notes": ["By Löwdin's projections, Co's d orbitals hold 7.97 electrons, and dxy + dx²−y² − (dxz + dyz)/2 − dz² is 0.00, with z along the axis of Vzz. These counts move charge from anions to cations, so they compare only between sites with like neighbours, and to about 0.03 electron. A positive imbalance makes Vzz more positive, but uneven p orbitals, which aren't counted, often outweigh it.", "Where the asymmetry is near 1, Vzz's sign and axis say little.", "The remaining notes are on the crystal's structure and ground state.", "The lowest calculated mixture of competing phases rests on the fitted energy of Co, with which that metal's compounds are usually off by 0.1 eV for each of its atoms, and seldom by over 0.3. Alloys and other metal-rich compounds of Co are left out in r²SCAN+U, and one of them might lower the mixture.", "The magnetic order is undecided, since the lowest states are too close to rank with confidence. The spins lie 8.5 Å or more apart and hardly couple, so they would be paramagnetic at all but the lowest temperatures."]}, "run_times": {"this_property": ["r²SCAN+U single point with electric field gradients (64 atoms, 128 k-points, spin-polarised): 2.1 min on 16 vCPUs (Intel Xeon).", "r²SCAN+U single point (64 atoms, 128 k-points, spin-polarised): 2.7 min on 16 vCPUs (Intel Xeon).", "Together these used 77 vCPU-minutes."]}}